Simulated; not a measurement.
{"material": "amorphous Zr₀.₈Al₀.₂O₁.₁₆N₀.₅ on GaN", "family": "amorphous insulators on GaN and silicon carbide", "design": {"channel": "GaN", "host": "Zr", "guest": "Al", "share": 0.2, "nitrogen": 0.3}, "what": "band alignment of amorphous Zr₀.₈Al₀.₂O₁.₁₆N₀.₅ on GaN(0001)", "method": "The line-up is the mean of 10 stacks in r²SCAN, and the insulator's edges are the median of 6 vibrating cells in dielectric-dependent PBE0. All were quenched with the learned potential PET-MAD. The channel's edges are HSE06's, with spin–orbit coupling. The code is our DFT code, but for the channel's lattice and spin–orbit shift and the permittivity, which are VASP's. The interfaces are abrupt, with no interlayer. A stack has a gap if r²SCAN gives it over 0.3 eV at its one k-point. The others are averaged in, and the barriers are unsound if they are the majority. The optical permittivity is from r²SCAN in VASP.", "check_against_measurements": {"summary": "Barriers for holes were compared with 18 photoemission values from three groups, mostly of simple oxides on GaN. A change of insulator within one group's values was 0.63 eV off, against 1.03 eV for predicting no change, but among the metal oxides alone it was hardly better than predicting no change. Barriers for electrons failed the same check (1.6 eV off, no better than no change), and oxynitrides, the interface's own dipole and the other properties are unchecked.", "properties": {"barrier for holes": {"bar": "missed, with an error in a change of 0.63 eV, where 0.5 was allowed and predicting no change gives 1.03", "least_change_taken_as_resolved": "0.65 eV"}}, "failed": {"barrier for electrons": "an error in a change of 1.63 eV, against a bar of 0.50 and 1.60 for predicting no change"}}, "known_limit": "Against 12 measured cases on GaN and SiC, ten of this method's conduction edges were within about 0.8 eV, as often high as low. MgO's was about 3 eV too low, and that of an oxide of Al and Ti 1.5 eV too high. So a change in the barrier for electrons between insulators was no better than predicting none.", "caveats": ["By our own rule, a cell is partly crystallised if its cations' strongest Bragg peak is over half a perfect crystal's. Glassy ones have 0.15 to 0.4 of it, and some lie between.", "The hybrid's gaps of these glasses can miss those of real films by about 2 eV either way. Silica's is 9.9 eV against a measured 8.9 (Afanas'ev and Stesmans, 2000), and MgO's barriers on GaN are 2.3 eV for holes and 0.1 for electrons, against a measured 1.2 and 2.8 (Supardan and colleagues, 2019)."], "against_photoemission": "This very pair wasn't compared. In the check's ZrO₂ on GaN, the insulator's conduction edge over the channel's valence edge is 0.32 eV below one group's measured value, and the barrier for holes is 0.75 eV above one group's measured value. Nitrogen moves the valence edge, and this design may miss by another amount.", "percent_of_stacks_with_a_gap": 100.0, "channel_gap_ev": 3.154, "values": {"electron_barrier_ev": 0.743, "hole_barrier_ev": 0.129, "insulator_gap_ev": 4.027, "density_g_cm3": 5.01, "optical_permittivity": 5.148}, "standard_errors_of_sampling": {"electron_barrier_ev": 0.133, "hole_barrier_ev": 0.09, "insulator_gap_ev": 0.1, "density_g_cm3": 0.044, "optical_permittivity": 0.085}, "partly_crystallised_but_counted_with_the_rest": {"stacks": "1 of 10", "cells_of_the_glass": "0 of 6"}, "definitions": "The barrier for holes is the channel's valence edge less the insulator's, and that for electrons is the insulator's conduction edge less the channel's. By our own rule, the glass's valence edge passes over one filled level for every 20 anions, which in oxides usually puts it 0.2 to 0.7 eV under the highest, and with nitrogen can put it further. Its conduction edge passes over up to as many empty levels that are spread over fewer than ten atoms.", "run_times": ["r²SCAN and HSE06 on the channel's crystal in our DFT code (4 atoms): 11 s on 16 vCPUs (Intel Xeon).", "melt, quench and vibrations of the glass with PET-MAD, 6 runs (106 atoms): 1,608 to 2,401 s each on 4 vCPUs (AMD EPYC).", "r²SCAN relaxation of the glass in our DFT code, 6 runs (106 atoms): 167 to 1,464 s each on 16 vCPUs (Intel Xeon).", "levels of the glass in our DFT code, once with HSE06 and twice with dielectric-dependent PBE0, 6 runs (106 atoms): 333 to 1,215 s each on 16 vCPUs (Intel Xeon).", "melt and quench of the insulator on the channel with PET-MAD, 10 runs (282 atoms): 1,155 to 1,513 s each on 16 vCPUs (AMD EPYC).", "r²SCAN relaxation of the stack in our DFT code, 10 runs (372 atoms): 300 to 682 s each on 16 vCPUs (Intel Xeon)."]}